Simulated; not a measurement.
{"formula": "AcFeSbO6", "space_group": "P-31c", "property": "lattice thermal conductivity", "of": {"temperature_K": 300}, "method": {"name": "harmonic phonons by finite displacements in r²SCAN+U", "program": "Our DFT code for the forces and phonopy 4.13 for the interpolation, with our own scripts for the force constants and sums", "known_error": "In our tests of r²SCAN, 11 of 136 crystals with a measured structure had an imaginary mode, and in 7 crystals whose lowest mode was at 20i to 73i cm⁻¹, VASP's lay within 9 cm⁻¹ of it."}, "notes": ["Its magnetic state has less symmetry than its space group, as has any distortion that comes with it, which can split modes, and where it makes two kinds of one named point, the softer is listed.", "The vibrations are calculated without spin–orbit coupling, which can shift them with such heavy atoms.", "The remaining notes are on the crystal's structure and ground state.", "In our tests on oxides, the gap in r²SCAN with a U missed measured ones by 0.5 eV on average, and was about as often too wide as too narrow.", "r²SCAN+U can choose the wrong magnetic order, or give one to a crystal that really has none."], "caution": "Some of these results are doubtful; see the notes after them.", "structure": {"cell": {"a": 5.207, "c": 10.797}, "sites": [["Fe", "2c", "1/3", "2/3", 0.25], ["Ac", "2b", 0, 0, 0], ["Sb", "2d", "2/3", "1/3", 0.25], ["O", "12i", 0.0044, 0.3826, 0.1474]], "relaxed_in": "r²SCAN+U (U = 2.5 eV on Fe)", "starting_structure": "a calculated one from the Alexandria database"}, "values": {"conductivity_W_per_m_K": null}, "ground_state": {"method": "r²SCAN+U", "program": "our DFT code", "energy_above_hull_meV_per_atom": 37, "magnetic_order": "ferromagnetic"}, "notes_on_the_results": {"notes": ["No conductivity was calculated, since the Boltzmann equation needs every phonon to be real.", "There are imaginary modes at 1 of the 6 wavevectors that were calculated. The lowest calculated mode is 34i cm⁻¹ at M. It has 58% of its kinetic energy on Ac, 19% on O and 17% on Sb, and moves the atoms mostly perpendicular to c. O moves furthest. So the crystal would distort at 0 K, unless zero-point motion prevents it. Heat can make such a structure stable, which harmonic phonons can't show.", "The remaining notes are on the crystal's structure and ground state.", "A distortion to a lower symmetry strains the crystal by up to 2.7% and shifts atoms by up to 0.10 Å, which is averaged out in the structure that is given."]}, "run_times": {"this_property": ["Our DFT code, r²SCAN+U single point, 134 runs (spin-polarised): from 87 s (18 atoms, 240 k-points) to 18 min (36 atoms, 120 k-points) on 16 vCPUs, summing to 21 h.", "Our DFT code, PBEsol+U single point, 12 runs (18 atoms, spin-polarised): from 17 s (24 k-points, light settings) to 80 s (42 k-points) on 4 vCPUs (Intel Xeon), summing to 10 min.", "Our DFT code, PBEsol+U single point, 2 runs (18 atoms, 192 k-points, spin-polarised): 44 to 60 s each on 16 vCPUs (Intel Xeon).", "Our DFT code, PBEsol+U search for the lowest filling of the orbitals, 2 runs (18 atoms, 12 k-points, spin-polarised, light settings): 25 to 64 s each on 4 vCPUs (Intel Xeon).", "Our DFT code, PBEsol+U relaxation (18 atoms, 75 k-points, spin-polarised, 7 steps): 66 s on 16 vCPUs (AMD EPYC).", "Our DFT code, PBEsol+U single point with band energies, 2 runs (18 atoms, 192 k-points, spin-polarised): 21 s (bands at 10 k-points) and 81 s (bands at 154 k-points) on 16 vCPUs.", "Our DFT code, PBEsol+U DFPT permittivity and Born charges with their ground state (18 atoms, 192 k-points, 864-point k-mesh for the field's response in a reduced basis, spin-polarised): 10 min on 32 vCPUs (Intel Xeon).", "phonopy, phonon spectrum and thermal properties from given force constants (18 atoms): 16 s on 4 vCPUs (Intel Xeon).", "phonopy, phonon density of states from given force constants (18 atoms): 6 s on 4 vCPUs (Intel Xeon).", "Together these used 351 vCPU-hours."]}}